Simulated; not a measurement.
{"formula": "Bi3InMo2O12", "space_group": "C2/c", "property": "point defect", "of": {"defect": "interstitial H"}, "method": {"name": "r²SCAN supercell at one k-point, searched from several starting structures in PBEsol, corrected for its size, and set against HSE06's band edges", "program": "VASP 6.6.1, with our DFT code for the band edges and the permittivity, and pydefect 0.10.1 for the correction"}, "notes": ["Charges from +1 to −1 were calculated, in a supercell of 72 atoms whose images lie 10.6 Å apart. There, at one mean-value k-point, away from Γ, VASP relaxed eleven defect structures with PBEsol, and then, with r²SCAN, the best at each charge that the defect held. A relaxation stops, often at its first step in the second functional, once it is predicted to gain under 4 meV more in the first or 8 meV in the second, and that gain is counted. One that runs out of steps may have up to 50 meV left. The size correction (after Kumagai and Oba) uses a static permittivity of 21 to 27 by axis.", "Only its likeliest places were calculated, so a lower one may have been missed. Only the nearest neighbours are listed, so longer bonds may be left out. In such a compound of Bi and Mo, HSE06's gap may be too wide as well as too narrow, and the levels' depths err with it. The edges' error also passes into the formation energies of charged states, and of those with a shallow or localised carrier.", "The remaining notes are on the crystal's structure and ground state.", "With spin–orbit coupling a gap in r²SCAN is usually too narrow, so it needn't be nearer the real one than the gap without."], "caution": "Some of these results are doubtful; see the notes after them.", "values": {"host_band_gap_eV": 3.96, "stable_charges": [1, 0, -1], "transition_levels": [{"charges": "+1/0", "above_valence_band_eV": 3.0, "below_conduction_band_eV": 0.96, "kind": "electron localised at the defect"}, {"charges": "0/-1", "above_valence_band_eV": null, "below_conduction_band_eV": null}], "formation_energy_with_fermi_level_at_valence_band_top_eV": {"+1": -1.78, "0": 1.21, "-1": 4.97}, "formation_energy_with_fermi_level_in_mid_gap_eV": 0.19, "growth_for_these_energies": {"favours_the_defect": "most", "chemical_potentials_from_elements_at_0_K_eV": {"H": -0.71}, "in_equilibrium_with": ["H₂ gas at 1000 K and 1 bar"]}, "unpaired_electrons": {"+1": 0, "0": 1, "-1": 0}, "capture_of_a_carrier": {"charge_before": 0, "captures": "hole", "zero_phonon_line_eV": 3.0, "relaxation_energy_eV": 0.83, "mean_phonon_energy_meV": 78, "huang_rhys_factor": 10.7, "classical_barrier_to_nonradiative_capture_eV": 1.4, "emission_peak_if_radiative_eV": 2.16, "emission_width_at_300_K_eV": 0.63}}, "structure": {"cell": {"a": 17.058, "b": 11.62, "c": 5.37, "beta": 104.87}, "sites": [["Bi", "4e", 0, 0.1601, 0.25], ["Bi", "8f", 0.1563, 0.3822, 0.4352], ["In", "4e", 0, 0.5937, 0.25], ["Mo", "8f", 0.1683, 0.1276, 0.9274], ["O", "8f", 0.0516, 0.2921, 0.5255], ["O", "8f", 0.0854, 0.477, 0.0869], ["O", "8f", 0.0957, 0.0428, 0.7197], ["O", "8f", 0.1159, 0.2146, 0.118], ["O", "8f", 0.2163, 0.2126, 0.7381], ["O", "8f", 0.2466, 0.045, 0.1326]], "relaxed_in": "r²SCAN", "starting_structure": "a guess, made by putting other elements into another crystal's structure, and relaxing or resizing it with learned potentials"}, "ground_state": {"method": "r²SCAN", "program": "our DFT code", "energy_above_hull_meV_per_atom": 0, "magnetic_order": "none"}, "notes_on_the_results": {"notes": ["Aligned by the mean electrostatic potential, HSE06's valence-band top lies 0.49 eV below r²SCAN's, and its conduction-band bottom 0.29 eV above r²SCAN's, whose gap is 3.18 eV with the supercell's settings. These values leave out spin–orbit coupling, which narrows the ground state's gap by 0.15 eV. Unless it is said below, a deep level stays put while those edges move, so its depth changes by that edge's shift.", "At the level (+1/0) the electron is localised on a single Mo (one with 4 O neighbours). Its energy is taken from the orbital that it fills, in the distorted cell with that orbital empty, since r²SCAN would spread it out, and moves with the conduction-band bottom from r²SCAN to HSE06. The level (0/−1) isn't settled, since if the localised electron comes out too deep, it comes out too near the conduction band. The crossing (+1/−1) doesn't depend on that, and lies 3.38 eV above the valence-band top.", "At a charge of +1, it has 1 O at 0.97 Å. At a charge of −1, it has 1 Mo at 1.75 Å. At a charge of 0 the defect has the localised electron. 64% of its orbital is on one Mo, with 8% on one O nearby. The Mo's 4 bonds to O, of 1.74 to 1.81 Å, lengthen by 0.06 Å.", "At a charge of 0 the defect can capture a hole from the valence-band top, which frees 3.00 eV. The atoms then move, by 2.8 amu^½ Å in mass-weighted distance, and give 0.83 eV to phonons, so the emission peaks at 2.16 eV. Of that relaxation, 0.31 eV is the correction for the cell's size, mostly for the ions' polarisation beyond it. The motion and its forces are only those within the cell. By the forces that set off that motion, the phonons' mean energy is 78 meV, and so the Huang–Rhys factor is 11. That makes the band 0.60 eV wide at half its height in the cold, and 0.63 eV at 300 K. The two states' parabolas cross 1.4 eV up, which is the classical barrier to capture without light. Any error in HSE06's gap passes into these energies. Stiff modes rule the phonons' mean energy, so the Huang–Rhys factor is a lower bound. The hole is taken from its band's edge, though by this method it first traps itself in this crystal, by 0.35 eV, which would lower the zero-phonon line by as much. In our tests in GaN, this method's emission peaks were 0.15 to 0.9 eV too low.", "By this method an electron also traps itself in the perfect crystal, by 0.58 eV, so no more than the rest of its depth binds it to the defect.", "These numbers aren't settled, and are only for information. Counted from the valence-band top, the runs put the level (0/−1) at 3.76 eV.", "H₂ is taken as no richer than at 1000 K and 1 bar, and all else is at 0 K. Steam and hydrogen's other gaseous compounds are counted only as solids at 0 K, so in a crystal that hydrogen reduces easily the true formation energy is higher. With the Fermi level less than 1.78 eV above the valence-band top its energy is below zero, so it would form until it had pushed the Fermi level back.", "The remaining notes are on the crystal's structure and ground state.", "The ground state's band edges weren't searched for again with spin–orbit coupling, so its gap with that may be too wide.", "Without spin–orbit coupling, a wide gap in r²SCAN of an oxide of Bi is typically within about 10% of the measured edge of absorption."], "on_the_method": {"known_error": "This sort of defect wasn't checked systematically, but donors' levels deeper than 0.1 eV were 0.4 eV from measured ones on average, and anion vacancies' 0.6 eV; formation energies were 0.5 eV off for Schottky and Frenkel pairs, nearly all in halides, and a like calculation of neutral oxygen vacancies was 0.8 eV off."}}, "run_times": {"this_property": ["Our DFT code, r²SCAN single point (36 atoms, 24 k-points): 15 s on 4 vCPUs (AMD EPYC).", "Our DFT code, r²SCAN single point (36 atoms, 105 k-points): 13 s on 16 vCPUs (AMD EPYC).", "Our DFT code, HSE06 single point with band energies (36 atoms, 12 k-points, bands at 4 k-points): 4.5 min on 16 vCPUs (Intel Xeon).", "Our DFT code, r²SCAN single point with band energies (36 atoms, 45 k-points, bands at 4 k-points): 21 s on 16 vCPUs (Intel Xeon).", "Our DFT code, r²SCAN DFPT Γ-point phonons, permittivity and Born charges with their ground state (36 atoms, 24 k-points, further k-points of its own for the field's response): 4.0 min on 16 vCPUs (Intel Xeon).", "pydefect, finite-size charge corrections, 18 runs: 2 to 3 s each on 4 vCPUs, summing to 41 s.", "Its runs, timed or not, include those on the perfect crystal, and any on an element, but not those behind its hull of competing phases."]}}